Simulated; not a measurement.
{"formula": "SrMg5Sn3", "space_group": "Cmcm", "property": "plasma frequency and Fermi velocity", "method": {"name": "r²SCAN", "program": "The DFT code and BoltzTraP2 26.3.1", "known_error": "In our tests on 28 metals, its plasma frequencies missed the measured ones by 13% in the median and were mostly too high, most of all in the magnets Fe and FeSn, at 1.7 and 2.6 times the measured."}, "notes": ["BoltzTraP2 interpolated the bands from 599 irreducible k-points. The sums over the Fermi surface are at 300 K, without spin–orbit coupling. The plasma frequency is Drude's, unscreened. All electrons are taken to have one mean free path λ, which isn't calculated. Correlations that make electrons heavier are left out."], "caution": "Some of these results are doubtful; see the notes after them.", "values": {"plasma_frequency_eV": 1.19, "rms_fermi_velocity_1e5_m_per_s": 4.22, "resistivity_times_mean_free_path_1e-16_ohm_m2": 151, "lowest_plasma_frequency_eV": 0.91, "highest_plasma_frequency_eV": 1.45, "resistivity_times_mean_free_path_along_best_axis_1e-16_ohm_m2": 109, "resistivity_times_mean_free_path_along_worst_axis_1e-16_ohm_m2": 222}, "structure": {"cell": {"a": 4.662, "b": 15.491, "c": 13.537}, "sites": [["Sr", "4c", 0, 0.1375, 0.25], ["Mg", "4a", 0, 0, 0], ["Mg", "8f", 0, 0.1918, 0.5615], ["Mg", "8f", 0, 0.4483, 0.1391], ["Sn", "4c", 0, 0.9018, 0.25], ["Sn", "8f", 0, 0.3756, 0.5591]], "relaxed_in": "r²SCAN", "starting_structure": "a calculated one from the Alexandria database"}, "ground_state": {"method": "r²SCAN", "program": "dft", "energy_above_hull_meV_per_atom": 52, "magnetic_order": "none"}, "notes_on_the_results": {"notes": ["The plasma frequency is 1.45 eV along b, 1.16 along a and 0.91 along c, with a root mean square of 1.19. On their own k-mesh, these sums have 0.083 states per eV and atom at the Fermi level.", "The resistivity times λ is 109 × 10⁻¹⁶ Ω m² along b, 162 along a and 222 along c, with a harmonic mean of 151.", "In this method it has few carriers, whose number rests on a slight overlap of the bands, so these figures are only rough."]}, "run_times": {"this_property": ["r²SCAN single point with band energies, 7 runs (18 atoms, 96 k-points): from 16 s (bands at 96 k-points) to 89 s (bands at 320 k-points) on 16 vCPUs, summing to 4.4 min.", "BoltzTraP2, band interpolation and Boltzmann transport, 4 runs (18 atoms): from 4 s (6 bands, 40 irreducible k-points) to 5 s (7 bands, 599 irreducible k-points) on 4 vCPUs (AMD EPYC), summing to 17 s.", "Together these used 72 vCPU-minutes."]}}